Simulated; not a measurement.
{"formula": "Cs3Co(NO2)6", "space_group": "Fm-3", "property": "band gap", "method": {"name": "HSE06, without phonons or spin–orbit coupling, but for the values that name the coupling", "program": "dft", "known_error": "In our tests on eight compounds of Cr, Fe, Co or Ni without moments, HSE06's gap was always wider than the measured one, by 0.5 to 2.3 eV, about as much as it lay above plain r²SCAN's."}, "notes": ["If this gap lies between the filled and the empty d levels of Co, HSE06 may overstate it, since in pyrite it sets such levels over 1 eV farther apart than GW does (Zhang and Jiang, 2021, Front. Chem. 9, 747972)."], "values": {"band_gap_eV": 4.53, "gap_type": "direct", "valence_top_at": "X", "conduction_bottom_at": "X", "least_direct_gap_eV": 4.53, "band_gap_with_spin_orbit_eV": 4.52}, "structure": {"cell": {"a": 11.222}, "sites": [["Cs", "4a", 0, 0, 0], ["Cs", "8c", 0.25, 0.25, 0.25], ["Co", "4b", 0.5, 0.5, 0.5], ["N", "24e", 0.3262, 0, 0], ["O", "48h", 0, 0.0953, 0.2712]], "relaxed_in": "r²SCAN+U (U = 2.3 eV on Co)", "starting_structure": "a calculated one from the Materials Cloud three-dimensional crystals database, as copied in the data set Massive Atomic Diversity"}, "ground_state": {"method": "r²SCAN+U", "program": "dft", "energy_above_hull_meV_per_atom": 93, "band_gap_eV": 3.21, "magnetic_order": "none"}, "notes_on_the_results": {"notes": ["The gap with spin–orbit coupling is HSE06's, less the 0.01 eV that the coupling takes from the gap in r²SCAN on this structure."]}, "run_times": {"this_property": ["HSE06 single point with band energies (22 atoms, 16 k-points, bands at 2 k-points): 17 s on 16 vCPUs (AMD EPYC).", "r²SCAN single point, 2 runs (22 atoms): 7 s (3×3×3 k-mesh) and 13 s (5×5×5 k-mesh) on 4 vCPUs (AMD EPYC).", "r²SCAN single point with band energies, 2 runs (22 atoms, 3×3×3 k-mesh): 7 s (bands at 4 k-points) and 14 s (bands at 20 k-points) on 4 vCPUs (AMD EPYC).", "r²SCAN+SOC single point with band energies (22 atoms, 3×3×3 k-mesh, with a search for the band edges over many further k-points): 11 s on 16 vCPUs (AMD EPYC).", "Together these used 10 vCPU-minutes.", "Of these, the runs added for a hybrid functional (methods run: HSE06) used 4.5 vCPU-minutes.", "Of these, the runs added for a study of the band edges with spin–orbit coupling (methods run: r²SCAN, r²SCAN+SOC) used 5.7 vCPU-minutes.", "A calculation may also rest on runs that weren't added for it."]}}